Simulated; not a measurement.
{"formula": "Cu2ZnSiTeS3", "space_group": "Cm", "property": "point defect", "of": {"defect": "Al on Zn's site"}, "method": {"name": "HSE06 supercell at one k-point, with the atoms held where r²SCAN left them after a search in PBEsol, and corrected for its size", "program": "VASP 6.6.1, with our DFT code for the band gap and the permittivities, and pydefect 0.10.1 for the correction"}, "notes": ["Charges from +1 to −1 were calculated, in a supercell of 48 atoms whose images lie 10.1 Å apart. There, at one mean-value k-point, away from Γ, VASP relaxed eleven defect structures with PBEsol, and then, with r²SCAN, the best at each charge that the defect held. A relaxation stops, often at its first step in the second functional, once it is predicted to gain under 4 meV more in the first or 8 meV in the second, and that gain is counted. One that runs out of steps may have up to 50 meV left. The size correction (after Kumagai and Oba) uses a static permittivity of 9.5 to 10.7 by axis.", "VASP then ran HSE06 on three of the defect's structures and on the perfect cell, with the atoms held. Those are the states that were stable in r²SCAN or might become so, and the hybrid hasn't tested any other charge. The valence-band top is the perfect cell's highest level, moved by r²SCAN's step from its k-point to the true top, and the gap of 1.8 eV is HSE06's by our DFT code. These values leave out spin–orbit coupling, which hardly changes the ground state's gap.", "Only the nearest neighbours are listed, so longer bonds may be left out.", "The remaining notes are on the crystal's structure and ground state.", "r²SCAN puts Cu's and Ag's filled d levels too high, so such a compound's gap is typically 0.6 to 1.1 eV too narrow, and can close."], "values": {"host_band_gap_eV": 1.85, "stable_charges": [1, -1], "further_charges_may_be_stable": true, "transition_levels": [{"charges": "+1/-1", "above_valence_band_eV": 1.52, "below_conduction_band_eV": 0.33}]}, "structure": {"cell": {"a": 7.723, "b": 7.565, "c": 6.612, "beta": 124.77}, "sites": [["Cu", "4b", 0, 0.2187, 0], ["Zn", "2a", 0.4912, 0, 0.46], ["Si", "2a", 0.9632, 0, 0.4617], ["Te", "2a", 0.3554, 0, 0.7403], ["S", "2a", 0.8618, 0, 0.7052], ["S", "4b", 0.3581, 0.2681, 0.2246]], "relaxed_in": "r²SCAN", "starting_structure": "a calculated one from the Open Quantum Materials Database"}, "ground_state": {"method": "r²SCAN", "program": "our DFT code", "energy_above_hull_meV_per_atom": 50, "magnetic_order": "none"}, "notes_on_the_results": {"notes": ["As the Fermi level rises through the gap, the defect's charge goes from +1 to −1. (+1/−1) lies 1.52 eV above the valence-band top and 0.33 eV below the conduction-band bottom. It takes more than one electron at once, but there the charge 0 lies 0.04 eV higher, so near that a negative U isn't shown.", "Counting from the valence-band top, the study from r²SCAN's energies, in the same gap, has (+1/−1) at 1.45 eV.", "At a charge of +1, it has 3 S at 2.30 to 2.33 Å and 1 Te at 2.58 Å, where Zn had 3 S at 2.35 to 2.40 Å and 1 Te at 2.60 Å. At a charge of −1, it has 3 S at 2.31 to 2.43 Å, 1 Si at 2.47 Å and 1 Te at 2.86 Å, where Zn had 3 S at 2.35 to 2.40 Å and 1 Te at 2.60 Å, and lies 0.6 Å off the site."], "on_the_method": {"known_error": "Twenty donors' levels were 0.13 eV from measured ones on average, but the eight deeper than 0.1 eV were 0.3 off and the worst 1.2."}}, "run_times": {"this_property": ["Our DFT code, r²SCAN single point (8 atoms, 60 k-points): 8 s on 4 vCPUs (AMD EPYC).", "Our DFT code, HSE06 single point with band energies (8 atoms, 100 k-points, bands at 3 k-points): 75 s on 16 vCPUs (AMD EPYC).", "Our DFT code, r²SCAN single point with band energies (8 atoms, 128 k-points, bands at 4 k-points): 14 s on 4 vCPUs (AMD EPYC).", "Our DFT code, r²SCAN DFPT Γ-point phonons, permittivity and Born charges with their ground state (8 atoms, 128 k-points, further k-points of its own for the field's response): 55 s on 16 vCPUs (AMD EPYC).", "pydefect, finite-size charge corrections, 15 runs: 2 s each on 4 vCPUs, summing to 30 s.", "Its runs, timed or not, include those on the perfect crystal, and the semilocal search for the defect's structures."]}}